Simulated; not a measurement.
{"formula": "Ca4PtAu2", "space_group": "R-3m", "property": "Mössbauer parameters", "of": {"nucleus": "197Au"}, "method": {"name": "r²SCAN", "program": "dft", "known_error": "Those of linear gold(I) were 11 to 38% too small, and those of square-planar gold(III) up to 1.9 mm/s off, most of all where the measured one is near zero."}, "notes": ["Spin–orbit coupling is left out, which can move the gradients at and beside Pt and Au. In our tests it moved some heavy elements' by next to nothing, and Bi's in Bi₂Se₃ by over half.", "The line was fitted to shifts from −1.47 to +2.45 mm/s, so one outside that range may be further off."], "values": {"sites": {"Au": {"isomer_shift_mm_per_s": null, "quadrupole_splitting_mm_per_s": -0.9, "Vzz_1e21_V_per_m2": -8.48, "asymmetry": 0, "Vzz_axis": "along c (towards a neighbouring Ca)"}}}, "structure": {"cell": {"a": 5.004, "c": 24.967}, "sites": [["Ca", "6c", 0, 0, 0.1224], ["Ca", "6c", 0, 0, 0.3717], ["Pt", "3a", 0, 0, 0], ["Au", "6c", 0, 0, 0.2476]], "relaxed_in": "r²SCAN", "starting_structure": "a calculated one from the Alexandria database"}, "ground_state": {"method": "r²SCAN", "program": "dft", "energy_above_hull_meV_per_atom": 65, "magnetic_order": "none"}, "notes_on_the_results": {"notes": ["The parameters are for atoms at rest. Velocities are for the γ ray of 77.3 keV. The splitting has the sign of eQVzz, for the ground level's tabulated quadrupole moment Q of +547 mb (Stone, IAEA, INDC(NDS)-0833, 2021).", "At Au the isomer shift comes out as +7.27 mm/s.", "By Löwdin's projections in the DFT code, Au's d orbitals hold 9.70 electrons, and dxy + dx²−y² − (dxz + dyz)/2 − dz² is 0.00, with z along the axis of Vzz. These counts move charge from anions to cations, so they compare only between sites with like neighbours, and to about 0.03 electron. A positive imbalance makes Vzz more positive, but uneven p orbitals, which aren't counted, often outweigh it.", "The isomer shift is against a source in Pt, from the density at the nucleus by a straight line that is fitted to the measured shifts of 12 sites. It misses those by nearly a fifth of their range, so the shift isn't given as a value."]}, "run_times": {"this_property": ["r²SCAN single point with electric field gradients (7 atoms, 2,048 k-points): 57 s on 4 vCPUs (Intel Xeon).", "r²SCAN single point with electric field gradients on a coarser k-mesh as a check (7 atoms, 1,323 k-points): 95 s on 4 vCPUs (Intel Xeon).", "r²SCAN single point (7 atoms, 500 k-points): 22 s on 4 vCPUs (Intel Xeon).", "Together these used 12 vCPU-minutes."]}}